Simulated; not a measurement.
{"material": "amorphous Pr₀.₆La₀.₄O₁.₀₉N₀.₂₇ on 4H-SiC", "family": "amorphous insulators on GaN and silicon carbide", "design": {"channel": "4H-SiC", "host": "Pr", "guest": "La", "share": 0.4, "nitrogen": 0.2}, "what": "one cell of amorphous Pr₀.₆La₀.₄O₁.₀₉N₀.₂₇", "formula": "La15Pr23N10O42", "method": "Quenched from the melt with the learned potential PET-MAD, which also gave the vibrations, and relaxed with its cell in r²SCAN (our DFT code). The gap with vibrations is from one snapshot, so its difference from the gap at rest is noisy. A gap is at Γ. It passes over one filled level for every 20 anions, and up to as many empty ones that are spread over fewer than ten atoms. The optical permittivity is from r²SCAN in VASP.", "check_against_measurements": {"summary": "Barriers for holes were compared with 18 photoemission values from three groups, mostly of simple oxides on GaN. A change of insulator within one group's values was 0.63 eV off, against 1.03 eV for predicting no change, but among the metal oxides alone it was hardly better than predicting no change. Barriers for electrons failed the same check (1.6 eV off, no better than no change), and oxynitrides, the interface's own dipole and the other properties are unchecked.", "properties": {"barrier for holes": {"bar": "missed, with an error in a change of 0.63 eV, where 0.5 was allowed and predicting no change gives 1.03", "least_change_taken_as_resolved": "0.65 eV"}}, "failed": {"barrier for electrons": "an error in a change of 1.63 eV, against a bar of 0.50 and 1.60 for predicting no change"}}, "known_limit": "Against 12 measured cases on GaN and SiC, ten of this method's conduction edges were within about 0.8 eV, as often high as low. MgO's was about 3 eV too low, and that of an oxide of Al and Ti 1.5 eV too high. So a change in the barrier for electrons between insulators was no better than predicting none. Where our DFT code holds a lanthanide's 4f shell in the core, it uses pslibrary's PAW files with an added f projector. That projector was set by agreement with VASP, so a repeat in VASP isn't wholly independent.", "caveats": ["The learned potential treated Pr as La. DFT has Pr with its 4f shell in the core, so the edges leave out any 4f levels.", "By our own rule, a cell is partly crystallised if its cations' strongest Bragg peak is over half a perfect crystal's. Glassy ones have 0.15 to 0.4 of it, and some lie between.", "The hybrid's gaps of these glasses can miss those of real films by about 2 eV either way. Silica's is 9.9 eV against a measured 8.9 (Afanas'ev and Stesmans, 2000), and MgO's barriers on GaN are 2.3 eV for holes and 0.1 for electrons, against a measured 1.2 and 2.8 (Supardan and colleagues, 2019)."], "quench_ps": 14.1, "partly_crystallised": false, "density_g_cm3": 6.041, "optical_permittivity_zz": 4.814, "gap_ev": {"r2scan": 2.246, "hse06": 2.967, "dielectric_dependent_pbe0": 3.4, "dielectric_dependent_pbe0_with_vibrations": 3.301}, "cations": {"La": {"anions_around": 5.667, "median_bond_angstrom": 2.451}, "Pr": {"anions_around": 5.826, "median_bond_angstrom": 2.453}}, "largest_force_left_ev_angstrom": 0.029, "structure_from_learned_potential": {"lattice_angstrom": [[11.934, 0.0, 0.0], [0.0, 11.934, 0.0], [0.0, 0.0, 11.934]], "sites_fractional": [["O", 0.8709, 0.9906, 0.1999], ["O", 0.0705, 0.9709, 0.9241], ["Pr", 0.0112, 0.5695, 0.206], ["La", 0.893, 0.3636, 0.3584], ["N", 0.4513, 0.387, 0.6834], ["La", 0.7204, 0.1236, 0.8725], ["Pr", 0.6274, 0.2658, 0.3467], ["Pr", 0.5272, 0.5079, 0.5351], ["O", 0.1156, 0.2137, 0.001], ["O", 0.2045, 0.849, 0.3936], ["O", 0.7078, 0.6945, 0.4294], ["Pr", 0.5405, 0.8031, 0.3816], ["O", 0.4528, 0.3718, 0.3967], ["La", 0.0953, 0.2849, 0.613], ["Pr", 0.3567, 0.6246, 0.9934], ["Pr", 0.7924, 0.3839, 0.0547], ["O", 0.9392, 0.6853, 0.6643], ["O", 0.2557, 0.1083, 0.466], ["O", 0.3082, 0.3567, 0.1666], ["Pr", 0.3825, 0.2278, 0.818], ["Pr", 0.0228, 0.1365, 0.8394], ["N", 0.2137, 0.1736, 0.7228], ["O", 0.712, 0.4476, 0.4287], ["O", 0.6813, 0.9463, 0.3841], ["O", 0.013, 0.2044, 0.4386], ["O", 0.0737, 0.4289, 0.7388], ["O", 0.469, 0.8967, 0.541], ["O", 0.4035, 0.111, 0.9774], ["O", 0.9796, 0.7528, 0.1984], ["La", 0.3968, 0.0572, 0.3141], ["O", 0.3632, 0.4275, 0.9134], ["O", 0.4877, 0.6165, 0.3707], ["O", 0.2232, 0.3806, 0.5203], ["O", 0.7188, 0.535, 0.9569], ["Pr", 0.9553, 0.8776, 0.0617], ["Pr", 0.3848, 0.2568, 0.5451], ["O", 0.8311, 0.4978, 0.2129], ["O", 0.9599, 0.6031, 0.415], ["N", 0.2263, 0.1174, 0.2335], ["Pr", 0.4619, 0.921, 0.9485], ["Pr", 0.9935, 0.5782, 0.8393], ["N", 0.0468, 0.3529, 0.2212], ["O", 0.7338, 0.1878, 0.4906], ["Pr", 0.248, 0.7993, 0.2032], ["La", 0.5726, 0.4709, 0.8334], ["Pr", 0.4813, 0.2915, 0.0831], ["N", 0.8643, 0.1895, 0.9745], ["O", 0.8848, 0.7682, 0.9034], ["Pr", 0.8649, 0.8623, 0.727], ["La", 0.2961, 0.9926, 0.6245], ["Pr", 0.6089, 0.0355, 0.573], ["O", 0.5403, 0.1443, 0.2042], ["La", 0.0803, 0.7518, 0.5215], ["La", 0.2743, 0.4991, 0.7196], ["La", 0.7009, 0.7285, 0.9827], ["O", 0.9881, 0.4885, 0.0134], ["N", 0.8684, 0.0711, 0.7238], ["Pr", 0.2227, 0.0551, 0.0512], ["O", 0.609, 0.2922, 0.918], ["La", 0.1901, 0.8207, 0.8441], ["Pr", 0.8394, 0.8097, 0.3333], ["Pr", 0.5118, 0.7608, 0.6976], ["Pr", 0.1046, 0.0058, 0.3572], ["La", 0.6513, 0.569, 0.2467], ["La", 0.6759, 0.9862, 0.1802], ["La", 0.9613, 0.1681, 0.1451], ["O", 0.1119, 0.9356, 0.1653], ["N", 0.3019, 0.8356, 0.0149], ["O", 0.2192, 0.6027, 0.1621], ["La", 0.3576, 0.5114, 0.2789], ["O", 0.5181, 0.705, 0.8956], ["Pr", 0.8084, 0.5887, 0.5464], ["N", 0.9583, 0.8964, 0.4735], ["N", 0.1871, 0.6228, 0.8589], ["O", 0.1477, 0.8709, 0.6606], ["O", 0.4705, 0.5614, 0.1377], ["La", 0.1957, 0.2834, 0.3231], ["O", 0.3732, 0.8827, 0.7804], ["O", 0.6639, 0.9598, 0.9806], ["O", 0.3881, 0.6271, 0.6276], ["O", 0.5071, 0.1419, 0.4477], ["Pr", 0.8801, 0.0803, 0.5199], ["O", 0.4338, 0.8838, 0.2385], ["O", 0.4676, 0.1127, 0.6864], ["Pr", 0.1619, 0.3943, 0.035], ["O", 0.6454, 0.5788, 0.6789], ["O", 0.678, 0.8739, 0.6984], ["N", 0.6956, 0.7739, 0.1741], ["O", 0.6235, 0.3808, 0.1708], ["O", 0.8126, 0.2474, 0.2374]]}, "structure_after_r2scan": {"lattice_angstrom": [[11.336, 0.03, 0.495], [0.03, 12.224, 0.129], [0.495, 0.129, 12.197]], "sites_fractional": [["O", 0.8386, 0.9882, 0.1905], ["O", 0.0554, 0.985, 0.9594], ["Pr", 0.0263, 0.5602, 0.2115], ["La", 0.8975, 0.3597, 0.3614], ["N", 0.4413, 0.3783, 0.6862], ["La", 0.7157, 0.1246, 0.8896], ["Pr", 0.626, 0.2556, 0.3382], ["Pr", 0.5167, 0.4949, 0.5229], ["O", 0.1763, 0.2128, 0.9661], ["O", 0.2174, 0.8703, 0.3997], ["O", 0.7125, 0.7089, 0.4284], ["Pr", 0.4999, 0.7849, 0.4058], ["O", 0.4499, 0.3616, 0.3905], ["La", 0.0761, 0.3154, 0.6169], ["Pr", 0.3466, 0.6393, 0.9854], ["Pr", 0.7842, 0.3853, 0.0576], ["O", 0.9202, 0.7063, 0.6484], ["O", 0.2571, 0.1034, 0.471], ["O", 0.328, 0.3564, 0.1498], ["Pr", 0.3569, 0.2274, 0.8199], ["Pr", 0.0289, 0.1346, 0.8509], ["N", 0.1949, 0.1899, 0.7107], ["O", 0.7103, 0.4475, 0.4384], ["O", 0.6382, 0.9311, 0.3773], ["O", 0.0252, 0.2176, 0.4443], ["O", 0.0676, 0.4596, 0.7338], ["O", 0.448, 0.8984, 0.5496], ["O", 0.4179, 0.0977, 0.9609], ["O", 0.0201, 0.748, 0.2276], ["La", 0.4067, 0.0356, 0.3358], ["O", 0.3605, 0.4553, 0.9063], ["O", 0.4952, 0.6032, 0.3603], ["O", 0.2211, 0.3786, 0.5182], ["O", 0.7572, 0.5276, 0.9176], ["Pr", 0.9443, 0.8521, 0.0872], ["Pr", 0.3753, 0.252, 0.5509], ["O", 0.8352, 0.4891, 0.2079], ["O", 0.9597, 0.5385, 0.4087], ["N", 0.2699, 0.1224, 0.2287], ["Pr", 0.4625, 0.9176, 0.9088], ["Pr", 0.9738, 0.5797, 0.8602], ["N", 0.0693, 0.3525, 0.2202], ["O", 0.7435, 0.1651, 0.485], ["Pr", 0.2335, 0.7983, 0.2114], ["La", 0.5665, 0.4548, 0.8235], ["Pr", 0.4757, 0.2386, 0.0876], ["N", 0.8674, 0.2069, 0.9803], ["O", 0.9086, 0.768, 0.9068], ["Pr", 0.8557, 0.8681, 0.7454], ["La", 0.2809, 0.9978, 0.6337], ["Pr", 0.6038, 0.0263, 0.5663], ["O", 0.5585, 0.1234, 0.2089], ["La", 0.0773, 0.7836, 0.5353], ["La", 0.2682, 0.5158, 0.7259], ["La", 0.6861, 0.6994, 0.9839], ["O", 0.9985, 0.491, 0.0223], ["N", 0.8613, 0.074, 0.7507], ["Pr", 0.2275, 0.0467, 0.0605], ["O", 0.6009, 0.2902, 0.9195], ["La", 0.1612, 0.8277, 0.8595], ["Pr", 0.8255, 0.8587, 0.3513], ["Pr", 0.5069, 0.751, 0.6893], ["Pr", 0.1124, 0.028, 0.3606], ["La", 0.6932, 0.6034, 0.2625], ["La", 0.6394, 0.9408, 0.1631], ["La", 0.9422, 0.1509, 0.1424], ["O", 0.094, 0.9563, 0.1898], ["N", 0.2953, 0.847, 0.0185], ["O", 0.2481, 0.6064, 0.1646], ["La", 0.4304, 0.4959, 0.2243], ["O", 0.5139, 0.714, 0.8781], ["Pr", 0.8061, 0.5929, 0.5427], ["N", 0.9506, 0.9266, 0.4815], ["N", 0.1848, 0.6408, 0.8632], ["O", 0.1013, 0.8894, 0.6832], ["O", 0.5443, 0.6068, 0.0985], ["La", 0.2193, 0.291, 0.3199], ["O", 0.3484, 0.8717, 0.7699], ["O", 0.66, 0.9384, 0.967], ["O", 0.3852, 0.6342, 0.6014], ["O", 0.5056, 0.1392, 0.4498], ["Pr", 0.9016, 0.0996, 0.5563], ["O", 0.4431, 0.8599, 0.2458], ["O", 0.4493, 0.1054, 0.6899], ["Pr", 0.1693, 0.3832, 0.0383], ["O", 0.6296, 0.5747, 0.6632], ["O", 0.6657, 0.8771, 0.6898], ["N", 0.7506, 0.7676, 0.1582], ["O", 0.5939, 0.3715, 0.1681], ["O", 0.812, 0.2569, 0.2289]]}, "run_times": ["r²SCAN and HSE06 on the channel's crystal in our DFT code (8 atoms): 8 s on 16 vCPUs (Intel Xeon).", "melt, quench and vibrations of the glass with PET-MAD, 6 runs (90 atoms): 618 to 2,422 s each on 4 vCPUs (AMD EPYC, Intel Xeon).", "r²SCAN relaxation of the glass in our DFT code, 6 runs (90 atoms): 426 to 1,039 s each on 16 vCPUs (Intel Xeon).", "levels of the glass in our DFT code, once with HSE06 and twice with dielectric-dependent PBE0, 6 runs (90 atoms): 264 to 1,221 s each on 16 vCPUs (AMD EPYC, Intel Xeon).", "melt and quench of the insulator on the channel with PET-MAD, 10 runs (266 atoms): 526 to 1,478 s each on 16 vCPUs (AMD EPYC, Intel Xeon).", "r²SCAN relaxation of the stack in our DFT code, 10 runs (362 atoms): 321 to 857 s each on 16 vCPUs (AMD EPYC, Intel Xeon)."]}